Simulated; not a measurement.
{"formula": "CdFe2O4", "space_group": "Fd-3m", "property": "the paramagnet's gap, local moments and mass enhancement, from its d electrons' repulsion", "method": {"name": "DFT+DMFT, starting from the crystal as relaxed in r²SCAN+U (U = 2.5 eV on Fe)", "program": "w2dynamics 1.1.5; Quantum ESPRESSO 7.5; TRIQS 4.0.2", "settings": {"double_counting": "following", "bands": "pbesol", "kelvin": 600, "anion_u": true}, "run_in": "PBEsol+DMFT at 600 K", "by_quantity": ["band gap: PBEsol+DMFT at 600 K, paramagnetic"], "in_general": "Dynamical mean-field theory solves open d shells' density–density repulsion by quantum Monte Carlo, without magnetic order, spin–orbit coupling or correlations between atoms. It starts from DFT, with a fixed U lowering anions' p levels. U is from linear response (±0.5 eV), and J 70% of the atom's. Gaps are mostly within 1 eV of measurement (Fe₂O₃'s is nearly doubled), γ within about threefold. Some Mott insulators stay metallic. This calculation starts from PBEsol's bands. In our tests its gaps on r²SCAN's and PBEsol's bands differed by up to about 0.8 eV, either way. On r²SCAN's its γ was lower in 9 of 10 metals, typically by 15%, and so further below measurement in 8. On r²SCAN's bands over a third of the high-spin oxides of Mn, Fe and Co didn't settle, and so got no values. On PBEsol's, the fluoride MnF₂'s gap is 2 to 4 eV too narrow. Quantum ESPRESSO gives the bands and U. TRIQS gives the orbitals and lattice sums, and w2dynamics the Monte Carlo, which TRIQS repeats. Our own scripts run the loop, fit the self-energy, and derive gaps, masses and γ.", "caveats": ["A broad band may give none, though it holds many states. The gap is found from a self-energy that is continued from imaginary frequencies, so gaps that differ by under about 0.4 eV may differ only by noise.", "Hund's coupling, the double counting and the use of a U on anions were chosen here to suit measured gaps, masses and heat capacities, perhaps including this crystal's."]}, "notes": ["DFT+DMFT of the paramagnet at 600 K, by w2dynamics and TRIQS on Quantum ESPRESSO's PBEsol bands without spin. The p levels are lowered by a fixed U, from linear response in other compounds: 8 eV on O. The d shells have U from linear response and J at 70% of the free atom's: 6.7 and 0.82 eV for Fe."], "values": {"paramagnet's_state_by_DMFT_(insulator_semimetal_bad_metal_damped_metal_or_Fermi_liquid)": "insulator", "paramagnet's_gap_by_DMFT_in_eV": 3.3, "magnetic_ions'_share_of_the_states_at_the_poorer_edge_of_the_gap_by_DMFT_taken_as_0_if_there_is_no_gap_or_a_wide_band_sets_it_in_%": 0, "mass_enhancement_by_DMFT": null, "electronic_heat_capacity_coefficient_γ_by_DMFT_per_formula_unit_in_mJ/(mol_K²)": null, "paramagnet's_largest_lasting_local_moment_along_one_axis_by_DMFT_in_μB": 4.7, "largest_instantaneous_local_moment_along_one_axis_by_DMFT_in_μB": 4.75}, "structure": {"origin_choice": 2, "cell": {"a": 8.733}, "sites": [["Cd", "8a", 0.125, 0.125, 0.125], ["Fe", "16d", 0.5, 0.5, 0.5], ["O", "32e", 0.2673, 0.2673, 0.2673]], "relaxed_in": "r²SCAN+U (U = 2.5 eV on Fe)", "starting_structure": "a calculated one from the Materials Project"}, "notes_on_the_results": {"notes": ["The paramagnet is an insulator, with a gap of 3.3 eV, where the bands have none. A wide band with few states sets that gap. The main bodies of states begin 4.2 eV apart, and are 44% Fe d on the filled side and 91% Fe d on the empty one.", "Fe's d shell holds 5.26 electrons with its share of the bonds (6.11 in the bands), and that number fluctuates by ±0.48. Electrons in each orbital: t₂g 1.02 × 2; t₂g 1.03; eg 1.09 × 2.", "Fe's moment is 4.75 μB at any instant, as a root mean square along one axis, and 4.73 μB of that lasts rather than being screened. Its d states peak at about −3.8, −1.9, +2.8 and +3.4 eV from the middle of the gap. Peaks that lie over 1 eV away are rough, and may merge. A broad band may give none, though it holds many states. The gap is found from a self-energy that is continued from imaginary frequencies, so gaps that differ by under about 0.4 eV may differ only by noise."]}, "run_times": {"this_calculation": ["Quantum ESPRESSO, DFPT@PBEsol linear-response Hubbard U with its ground state (14 atoms, 1 perturbed atom, coarse k- and q-meshes): 3.6 min on 16 vCPUs (Intel Xeon)."]}}